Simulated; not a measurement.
{"series": "Interstitial He at the dislocations of Ge", "what_changes": "the dislocation", "about": "These values are gathered from the members' own records, and the series may have further members that aren't given here. A pair of members is compared in the methods that have both. The methods disagree on it if two put it in opposite orders, each by more than any stated margin, and it's otherwise too close to tell if one is within that margin. Signs are counted likewise. A percentage is null where the mean size is within the margin. Agreement between methods doesn't show that they're right.", "quantities": [{"quantity": "the binding energy at the best place found, with the Fermi level at mid-gap unless a note says otherwise, in eV (positive for attraction)", "methods_and_checks": ["Plane-wave PAW DFT, on periodic arrays of dislocations 1 to 4 nm apart. r²SCAN relaxed the structures, and the other methods are single points. This kind of calculation missed its small check against measurements. In Si, r²SCAN binds neutral O 44% and neutral B 90% more strongly than measured, and neutral Au 53% more weakly, though measurements average over sites. A weaker check of sites, mostly against images of nitride alloys, passed with 9 of 10: in eight cases in GaN, AlN and diamond (four from one experiment) r²SCAN puts the solute on the observed side of the core, as its size alone would, and in GaN it picks the dislocation that gathers more Al, but not the one that gathers more Mg. Binding energies in other hosts, and the charge levels, are unchecked."], "members": [{"member": "30° Shockley partial", "note": "Its record lists doubts.", "r²SCAN": 0.56, "HSE06": 0.55, "dielectric-dependent r²SCAN hybrid": 0.56}, {"member": "90° Shockley partial (double period)", "note": "Its record lists doubts.", "r²SCAN": 0.45, "HSE06": 0.44, "dielectric-dependent r²SCAN hybrid": 0.45}, {"member": "90° Shockley partial (single period)", "note": "Its record lists doubts.", "r²SCAN": 0.32, "HSE06": 0.32, "dielectric-dependent r²SCAN hybrid": 0.32}, {"member": "Lomer edge dislocation", "note": "Its Fermi level is 12% of the way up the gap. In r²SCAN the clean cell would itself take up charge at that Fermi level, so the neutral line isn't the true reference there. Its record lists other doubts.", "r²SCAN": 0.56, "HSE06": 0.54, "dielectric-dependent r²SCAN hybrid": 0.56}, {"member": "perfect screw dislocation (glide set)", "note": "Its Fermi level is 48% of the way up the gap. In r²SCAN the clean cell would itself take up charge at that Fermi level, so the neutral line isn't the true reference there. Its record lists other doubts.", "r²SCAN": 0.52, "HSE06": 0.5, "dielectric-dependent r²SCAN hybrid": 0.52}], "agreement": {"margin": 0.03, "all methods": {"on_each_member's_sign": {"agree": 5, "disagree": 0}, "on_each_pair's_order": {"agree": 9, "disagree": 0, "too_close_to_tell": 1}}, "HSE06 against r²SCAN": {"on_each_member's_sign": {"agree": 5, "disagree": 0}, "on_each_pair's_order": {"agree": 9, "disagree": 0, "too_close_to_tell": 1}, "mean_difference": -0.012, "mean_absolute_difference_as_percent_of_the_mean_size": 2.5, "mean_absolute_difference_in_changes_between_members_as_percent_of_their_mean_size": 8.5}, "dielectric-dependent r²SCAN hybrid against r²SCAN": {"on_each_member's_sign": {"agree": 5, "disagree": 0}, "on_each_pair's_order": {"agree": 9, "disagree": 0, "too_close_to_tell": 1}, "mean_difference": 0.0, "mean_absolute_difference_as_percent_of_the_mean_size": 0.0, "mean_absolute_difference_in_changes_between_members_as_percent_of_their_mean_size": 0.0}}}]}